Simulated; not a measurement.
{"formula": "EuSn2Br6", "space_group": "R-3m", "property": "magnetic ground state among collinear orders", "method": {"name": "r²SCAN+rVV10", "program": "dft", "known_error": "On compounds whose moments are Eu's in our tests, it told rightly whether a magnet has a net moment or is an antiferromagnet in 40 of 65, gave a net moment to 25 of the 51 antiferromagnets, and gave moments to all 6 that have no magnetic order. Its competing phases and elements may have used any of our builds. Put on one zero, their energies agreed within 0.13 meV per atom in nine of ten, but about one magnetic run in fifty ended in another state."}, "notes": ["The moments are spins alone, and a site's is that within a sphere whose radius is about 0.4 of its atom's shortest bond.", "The values with spin–orbit coupling rest on a further run, with no atom moved and the spins started along c. All the others leave it out.", "The polarisation is averaged over about 0.1 eV.", "r²SCAN can make the volume of a compound of divalent Eu 5% too small."], "caution": "Some of these results are doubtful; see the notes after them.", "values": {"magnetic_order": "ferromagnetic", "kind_of_order_is_decided_in_this_method": false, "net_moment_μB_per_formula_unit": 6.99, "magnetisation_T": 0.26, "site_moments_μB": {"Eu": 6.87}, "with_spin_orbit": {"sizes_of_spin_moments_μB": {"Eu": 6.84}, "net_spin_moment_μB_per_formula_unit": 6.95}, "without_it_on_the_same_k_points": {"sizes_of_spin_moments_μB": {"Eu": 6.87}, "net_spin_moment_μB_per_formula_unit": 6.98}, "list_of_orders": [{"order": "parallel spins", "energy_meV_per_magnetic_atom": 0}, {"order": "spins opposed in none of the Eu–Eu pairs at 4.37 Å and all at 18.83 Å", "energy_meV_per_magnetic_atom": 0.0}, {"order": "spins opposed in 2/3 of the Eu–Eu pairs at 4.37 Å and 2/3 at 18.83 Å", "energy_meV_per_magnetic_atom": 6.2}, {"order": "spins opposed in 2/3 of the Eu–Eu pairs at 4.37 Å and 1/3 at 18.83 Å", "energy_meV_per_magnetic_atom": 6.2}]}, "structure": {"cell": {"a": 4.368, "c": 55.989}, "sites": [["Eu", "3a", 0, 0, 0], ["Sn", "6c", 0, 0, 0.4446], ["Br", "6c", 0, 0, 0.0821], ["Br", "6c", 0, 0, 0.193], ["Br", "6c", 0, 0, 0.3044]], "relaxed_in": "r²SCAN+rVV10", "starting_structure": "a calculated one, made by putting other elements into a structure from the Materials Project or the Crystallography Open Database and relaxing it with the learned potential PET-OMat"}, "ground_state": {"method": "r²SCAN+rVV10", "program": "dft", "energy_above_hull_meV_per_atom": 58}, "notes_on_the_results": {"notes": ["By their coarse meshes of k-points, the list's energies can be several meV off.", "The magnetic order is undecided, since the lowest states are too close to rank with confidence. One of them has opposed spins and no net moment, and the values are for another.", "This is the lowest state found from 11 collinear starts. The list's distances and energies, per Eu, are from rougher runs with fewer k-points, on the structure relaxed from parallel spins. With the full k-points, and relaxed only where that promised a gain, the best other state lies within 0.1 meV per Eu of it.", "It isn't a half-metal: the minority spin has a gap of 2.16 eV, but the Fermi level lies 0.15 eV above it. r²SCAN puts europium's filled 4f states too high, which often closes a gap, and then makes its magnetic order and spin polarisation unreliable. In that functional the crystal's electrons nearly fill whole bands, so the real one may well be a semiconductor.", "Spin–orbit coupling takes the ground state's density of states at the Fermi level from 0.19 to 0.07 per eV per atom.", "r²SCAN+rVV10 can choose the wrong magnetic order in a metal."]}}